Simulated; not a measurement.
{"material": "amorphous Nd₀.₆Hf₀.₄O₁.₇ on GaN", "family": "amorphous insulators on GaN and silicon carbide", "design": {"channel": "GaN", "host": "Nd", "guest": "Hf", "share": 0.4, "nitrogen": 0}, "what": "band alignment of amorphous Nd₀.₆Hf₀.₄O₁.₇ on GaN(0001)", "method": "The line-up is the mean of 10 stacks in r²SCAN, and the insulator's edges are the median of 6 vibrating cells in dielectric-dependent PBE0. All were quenched with the learned potential PET-MAD. The channel's edges are HSE06's, with spin–orbit coupling. The code is our DFT code, but for the channel's lattice and spin–orbit shift and the permittivity, which are VASP's. The interfaces are abrupt, with no interlayer. A stack has a gap if r²SCAN gives it over 0.3 eV at its one k-point. The others are averaged in, and the barriers are unsound if they are the majority. The optical permittivity is from r²SCAN in VASP.", "check_against_measurements": {"summary": "Barriers for holes were compared with 18 photoemission values from three groups, mostly of simple oxides on GaN. A change of insulator within one group's values was 0.63 eV off, against 1.03 eV for predicting no change, but among the metal oxides alone it was hardly better than predicting no change. Barriers for electrons failed the same check (1.6 eV off, no better than no change), and oxynitrides, the interface's own dipole and the other properties are unchecked.", "properties": {"barrier for holes": {"bar": "missed, with an error in a change of 0.63 eV, where 0.5 was allowed and predicting no change gives 1.03", "least_change_taken_as_resolved": "0.65 eV"}}, "failed": {"barrier for electrons": "an error in a change of 1.63 eV, against a bar of 0.50 and 1.60 for predicting no change"}}, "known_limit": "Against 12 measured cases on GaN and SiC, ten of this method's conduction edges were within about 0.8 eV, as often high as low. MgO's was about 3 eV too low, and that of an oxide of Al and Ti 1.5 eV too high. So a change in the barrier for electrons between insulators was no better than predicting none. Where our DFT code holds a lanthanide's 4f shell in the core, it uses pslibrary's PAW files with an added f projector. That projector was set by agreement with VASP, so a repeat in VASP isn't wholly independent.", "caveats": ["The learned potential treated Nd as La. DFT has Nd with its 4f shell in the core, so the edges leave out any 4f levels.", "By our own rule, a cell is partly crystallised if its cations' strongest Bragg peak is over half a perfect crystal's. Glassy ones have 0.15 to 0.4 of it, and some lie between.", "The hybrid's gaps of these glasses can miss those of real films by about 2 eV either way. Silica's is 9.9 eV against a measured 8.9 (Afanas'ev and Stesmans, 2000), and MgO's barriers on GaN are 2.3 eV for holes and 0.1 for electrons, against a measured 1.2 and 2.8 (Supardan and colleagues, 2019)."], "percent_of_stacks_with_a_gap": 100.0, "channel_gap_ev": 3.154, "values": {"electron_barrier_ev": 1.751, "hole_barrier_ev": 0.808, "insulator_gap_ev": 5.713, "density_g_cm3": 7.601, "optical_permittivity": 4.063}, "standard_errors_of_sampling": {"electron_barrier_ev": 0.112, "hole_barrier_ev": 0.117, "insulator_gap_ev": 0.068, "density_g_cm3": 0.045, "optical_permittivity": 0.026}, "partly_crystallised_but_counted_with_the_rest": {"stacks": "2 of 10", "cells_of_the_glass": "1 of 6"}, "definitions": "The barrier for holes is the channel's valence edge less the insulator's, and that for electrons is the insulator's conduction edge less the channel's. By our own rule, the glass's valence edge passes over one filled level for every 20 anions, which in oxides usually puts it 0.2 to 0.7 eV under the highest, and with nitrogen can put it further. Its conduction edge passes over up to as many empty levels that are spread over fewer than ten atoms.", "run_times": ["r²SCAN and HSE06 on the channel's crystal in our DFT code (4 atoms): 11 s on 16 vCPUs (Intel Xeon).", "melt, quench and vibrations of the glass with PET-MAD, 6 runs (100 atoms): 715 to 1,890 s each on 4 vCPUs (AMD EPYC, Intel Xeon).", "r²SCAN relaxation of the glass in our DFT code, 6 runs (100 atoms): 227 to 576 s each on 16 vCPUs (AMD EPYC, Intel Xeon).", "levels of the glass in our DFT code, once with HSE06 and twice with dielectric-dependent PBE0, 6 runs (100 atoms): 357 to 734 s each on 16 vCPUs (AMD EPYC, Intel Xeon).", "melt and quench of the insulator on the channel with PET-MAD, 10 runs (277 atoms): 622 to 1,623 s each on 16 vCPUs (AMD EPYC, Intel Xeon).", "r²SCAN relaxation of the stack in our DFT code, 10 runs (367 atoms): 626 to 1,255 s each on 16 vCPUs (AMD EPYC, Intel Xeon)."]}